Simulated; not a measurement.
{"formula": "Sr6MgRu2O12", "space_group": "C2/m", "property": "relaxed structure and formation energy", "method": {"name": "r²SCAN", "program": "dft", "known_error": "On oxides and halides in our tests, it missed measured formation enthalpies by 0.07 eV per atom and volumes by 1% on average. Its competing phases and elements may have used any of our builds. Put on one zero, their energies agreed within 0.13 meV per atom in nine of ten, but about one magnetic run in fifty ended in another state."}, "notes": ["A learned potential took the relaxation's first steps, and DFT finished it. No distortion of lower symmetry was looked for, except any that an order of spins or orbitals brings, so the crystal may be unstable against one.", "The hull is built from a list of measured and predicted phases of these elements, in the same method. Most of those were relaxed by a learned potential and then loosely by DFT, which in a few left the potential's cell as it was.", "In our tests the cohesive energies of 22 transition metals missed by 0.4 eV per atom on average, and a compound carries its elements' errors in proportion.", "A label such as Sr1 counts that element's sites, in the structure's order.", "The formation energy is relative to fcc Sr (ferromagnetic in r²SCAN, unlike the real metal; the moments lower that metal by about 8 meV per Sr atom), hcp Mg, hcp Ru and O₂ molecules.", "Our list of phases has no other structure of this formula, so none was compared.", "The calculation leaves out spin–orbit coupling, which is strong on Ru, and can change or remove the moments, and with them the order and any gap.", "r²SCAN can choose the wrong magnetic order, or give one to a crystal that really has none."], "caution": "Some of these results are doubtful; see the notes after them.", "structure": {"cell": {"a": 16.541, "b": 5.516, "c": 6.903, "beta": 113.54}, "sites": [["Sr", "4i", 0.1128, 0, 0.7081], ["Sr", "4i", 0.2084, 0, 0.2913], ["Sr", "4i", 0.4512, 0, 0.7107], ["Mg", "2a", 0, 0, 0], ["Ru", "4i", 0.334, 0, 0.001], ["O", "4e", 0.25, 0.25, 0], ["O", "4i", 0.057, 0, 0.3317], ["O", "4i", 0.281, 0, 0.6839], ["O", "4i", 0.3853, 0, 0.315], ["O", "8j", 0.086, 0.2585, -0.0002]], "relaxed_in": "r²SCAN", "before_relaxation": {"source": "a guess, made by putting other elements into another crystal's structure, and relaxing or resizing it with learned potentials", "space_group": "C2/m", "cell": {"a": 16.398, "b": 5.462, "c": 6.915, "beta": 113.23}, "sites": [["Sr", "4i", 0.1111, 0, 0.7042], ["Sr", "4i", 0.2081, 0, 0.2964], ["Sr", "4i", 0.4517, 0, 0.7119], ["Mg", "2a", 0, 0, 0], ["Ru", "4i", 0.3302, 0, 0.0009], ["O", "4e", 0.25, 0.25, 0], ["O", "4i", 0.0554, 0, 0.3291], ["O", "4i", 0.2795, 0, 0.6804], ["O", "4i", 0.3854, 0, 0.3194], ["O", "8j", 0.0875, 0.2594, 0.0003]]}}, "values": {"formation_energy_eV_per_atom": -2.546, "energy_above_hull_meV_per_atom": 0, "cohesive_energy_eV_per_atom": 5.36, "band_gap_eV": 1.41, "density_g_per_cm3": 5.43, "volume_Å3_per_atom": 13.75, "magnetic_order": "antiferromagnetic", "kind_of_order_is_decided_in_this_method": true, "net_moment_μB_per_formula_unit": 0.0, "dimensions_of_bonding": 3, "is_polar": false, "nearest_neighbours_Å": {"Ru–O": 1.88, "Mg–O": 2.01, "Sr–O": 2.39}, "neighbours": {"Sr1, Sr2 and Sr3": "9 O at 2.39 to 2.86 Å", "Mg": "6 O (4 at 2.01 and 2 at 2.10 Å) [MgO₆ octahedron]", "Ru": "6 O at 1.88 to 2.01 Å [RuO₆ octahedron]", "O1": "2 Ru at 1.96 Å (180° apart) and 4 Sr (2 at 2.73 and 2 at 2.74 Å)", "O2": "1 Mg at 2.10 Å and 5 Sr at 2.39 to 2.77 Å", "O3 and O4": "1 Ru at 1.99 to 2.01 Å and 5 Sr at 2.49 to 2.86 Å", "O5": "1 Ru at 1.88 Å, 1 Mg at 2.01 Å and 4 Sr at 2.63 to 2.68 Å"}, "shortest_distances_of_other_pairs_Å": {"Sr–Mg": 3.22, "Sr–Ru": 3.3, "Sr–Sr": 3.66, "Mg–Ru": 3.89, "Ru–Ru": 3.91}, "lowest_mixture_of_other_formulas": [{"formula": "Sr3MgRu2O9", "space_group": "P2_1/c", "share_of_atoms": 0.714, "formation_energy_eV_per_atom": -2.343, "structure_is_by_analogy": true}, {"formula": "SrO", "space_group": "Fm-3m", "share_of_atoms": 0.286, "formation_energy_eV_per_atom": -2.976, "structure_is_from": "the Materials Project"}], "energy_above_that_mixture_meV_per_atom": -23}, "notes_on_the_results": {"notes": ["Through its 9 O, Sr1 shares faces with 5 Sr, 1 Mg and 3 Ru, edges with 4 Sr, and corners with 8 Sr and 1 Mg. Through its 9 O, Sr2 shares faces with 5 Sr, 1 Mg and 3 Ru, edges with 4 Sr, and corners with 8 Sr and 1 Ru. Through its 9 O, Sr3 shares faces with 5 Sr, 2 Mg and 2 Ru, edges with 4 Sr, and corners with 8 Sr and 1 Ru. Through its 6 O, Mg shares faces with 8 Sr, and corners with 2 Sr and 4 Ru. Through its 6 O, Ru shares faces with 8 Sr, and corners with 2 Sr, 2 Mg and 2 Ru (Ru–O–Ru 180°).", "The relaxed crystal is itself among the listed phases, one built by analogy with a form of Sr₆ZnRu₂O₁₂.", "Whether the band gap is direct is left open, since the calculated cell is nearly 3 copies of a smaller one, whose bands it folds together.", "Without a U, the gap in r²SCAN of a compound with moments on an open d shell can be several times too narrow."]}, "run_times": {"relaxation_and_ground_state": ["The learned potential PET-MAD, first guess at the structure, which DFT may not use (21 atoms): 13 s on 4 vCPUs (Intel Xeon).", "r²SCAN single point, 2 runs (21 atoms): 16 s (72 k-points, light settings) and 20 s (36 k-points, spin-polarised) on 4 vCPUs (AMD EPYC).", "r²SCAN single point, 16 runs (spin-polarised): from 9 s (21 atoms, 72 k-points, light settings) to 31 s (42 atoms, 36 k-points, light settings) on 16 vCPUs (AMD EPYC), summing to 5.5 min.", "r²SCAN relaxation, 5 runs: from 15 s (21 atoms, 144 k-points, 3 steps) to 31 s (21 atoms, 72 k-points, spin-polarised, 6 steps) on 16 vCPUs (AMD EPYC), summing to 2.0 min.", "r²SCAN single point with band energies, 2 runs (21 atoms, 144 k-points, spin-polarised): 53 s (bands at 59 k-points) and 57 s (bands at 86 k-points) on 16 vCPUs (AMD EPYC).", "Together these used 2.6 vCPU-hours."]}}